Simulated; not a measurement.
{"material": "amorphous SiO₂/largely crystalline HfO₂ with an oxide layer of 75% Ti and 25% W", "family": "dipole layers between amorphous silica and largely crystalline hafnia", "design": {"dopant": "W", "codopant": "Ti", "share": 75}, "added_cations_1e14_per_cm2": {"Ti": 5.44, "W": 1.81}, "method": "Learned potentials made this structure. NEP89 quenched the two films, and PET-MAD relaxed them, and then, with every mass set to 25 u, melted the middle of the stack at 5000 K, held it at 3200 K for 4.5 ps, cooled it to 1400 K in 9 ps and then to 100 K, and relaxed it. r²SCAN at 500 eV (PAW, Γ point, dipole correction) then relaxed it for up to 12 steps, towards 0.12 eV/Å. Atoms tagged 0 stayed where the potentials put them, and those tagged 2 moved as one body. The undoped stacks' and crystalline oxides' values were calculated beforehand in the DFT code, with the same PAW files. A threshold shift is the vacuum step of a blank, which is the same stack with a layer of HfO₂, less this stack's.", "check_against_measurements": "This method missed its check: for six elements, differences between mean shifts were 0.32 V off, where 0.25 was allowed and predicting no change gives 0.44. That supports a large change's direction, and not its size. The other quantities are unchecked. Measured with Ti alone, in other stacks: about +0.25 V for 1 nm of its oxide (Maeng et al., Applied Physics Letters 96, 082905, 2010). No measured shift was compared for W.", "limits": "There is no silicon channel, gate metal or fixed charge, and the layer was put at the interface by hand. The potentials have no explicit long-range electrostatics. PET-MAD's energies favour large dipoles more than r²SCAN's do, so it probably exaggerates differences between layers. The slab's free faces can set its gap. The melt's height is fixed by an assumed volume for each oxide, which the added thickness mostly repeats.", "note": "This is one small glass. Its step scatters from glass to glass by 0.6 to 1.2 V, depending on the layer, so only the mean of many is a prediction. A state's shares are as the DFT code divides it among the atoms, and another division would give other shares.", "zero_of_the_shifts": "The blank only adds HfO₂ to HfO₂, which should shift nothing, yet its vacuum step lies 0.26 ± 0.05 V from that of the stack with no layer, for an unknown cause. So the zero of these shifts is unsure by about that much, and those from the blank were mostly more negative than the measured ones. This layer's mean shift is negative from the blank and positive from the stack with no layer, so the calculation doesn't show which way it moves a threshold.", "threshold_shift_of_all_cells_V": {"mean": -0.244, "standard_error": 0.078, "cells": 125, "mean_from_the_stack_with_no_layer": 0.011}, "r2SCAN": {"vacuum_step_hafnia_less_silica_eV": -1.045, "slab_gap_eV": 2.582, "highest_filled_state_shares": {"O": 0.94, "Si": 0.0, "Hf": 0.06, "Ti": 0.0, "W": 0.0}, "lowest_empty_state_shares": {"O": 0.33, "Si": 0.0, "Hf": 0.03, "Ti": 0.27, "W": 0.37}, "threshold_shift_V": 0.069, "largest_force_left_eV_per_angstrom": 0.068, "dopants": {"Ti": {"effective_coordination_number": 4.12, "oxygen_bond_angstrom": 1.849, "share_of_its_oxygens_on_Si": 0.39, "share_of_its_oxygens_on_Hf": 0.48}, "W": {"effective_coordination_number": 4.83, "oxygen_bond_angstrom": 1.85, "share_of_its_oxygens_on_Si": 0.1, "share_of_its_oxygens_on_Hf": 0.6}}, "Si_O_Si_bridges": 43, "oxygens_on_one_Si": 10, "O_O_bonds": 0}, "structure_from_the_learned_potentials": {"cell_angstrom": [10.5, 10.5, 29.0], "elements": "O O O O O O Si O Si Si Si O O O O O Si Si Si O O O O O O Si Si Si O O O Si O O O O Si O O O O Si O O O O Si Si O O Si Si O O Si O O O O O Si Si Si Si O O O Si O O O Si O O Hf O O Hf O Hf O O O Hf O Hf O O O O Hf O Hf Hf Hf Hf O O O O O O Hf O O O Hf O Hf O O O O Hf O O Hf Hf O O O Hf O O Hf O Hf O O O Hf Hf O O O Hf Hf O O O O Hf O O Ti O O O O Ti O O O O Ti O O O O O O O W Ti W Ti O O O Ti", "tags": "10111001101101000101001001100010000101111001000010001111001111100101010121112212222122111221211121121122211112112222121221122112211122122111222111111111111111111111111111", "positions_angstrom": [[7.678, 2.43, 9.862], [5.072, 6.774, 6.386], [4.024, 7.071, 10.162], [7.267, 5.022, 10.54], [0.935, 8.438, 12.064], [7.881, 7.636, 6.048], [1.552, 8.604, 6.391], [5.836, 8.933, 10.484], [3.074, 5.925, 9.531], [4.148, 9.952, 6.223], [7.27, 3.555, 13.75], [2.416, 6.635, 13.055], [2.979, 3.093, 6.293], [2.938, 2.422, 11.576], [3.766, 5.393, 8.115], [9.77, 1.144, 8.48], [4.413, 2.364, 6.524], [4.774, 7.994, 11.252], [8.202, 1.289, 8.884], [3.152, 4.614, 10.421], [1.189, 4.68, 7.874], [5.832, 3.13, 6.216], [1.817, 0.302, 12.194], [2.469, 7.542, 7.255], [9.342, 5.638, 5.327], [2.283, 8.219, 12.927], [3.264, 0.861, 11.724], [9.357, 4.074, 5.774], [6.7, 7.83, 8.24], [0.802, 9.751, 7.254], [1.521, 6.428, 9.514], [0.252, 5.694, 8.735], [4.373, 0.968, 5.676], [9.897, 6.681, 7.735], [2.63, 5.498, 5.792], [8.161, 7.585, 10.331], [3.447, 0.871, 8.677], [7.73, 3.042, 12.296], [0.466, 10.085, 10.034], [5.396, 3.31, 11.083], [8.934, 5.947, 12.364], [7.42, 2.819, 6.496], [1.883, 1.278, 8.494], [2.162, 8.856, 14.432], [0.444, 3.66, 5.686], [4.423, 2.023, 8.113], [1.805, 4.212, 6.418], [0.62, 0.262, 8.494], [4.268, 10.308, 15.399], [3.784, 10.035, 7.816], [9.432, 7.019, 6.195], [6.34, 7.835, 6.662], [9.167, 0.954, 15.613], [9.711, 5.329, 9.903], [7.167, 8.687, 9.574], [3.685, 4.428, 12.925], [8.34, 2.939, 5.088], [7.462, 1.465, 7.429], [4.494, 0.759, 12.812], [3.719, 0.433, 10.218], [3.878, 3.699, 11.49], [8.521, 6.046, 10.775], [2.35, 5.111, 13.515], [3.541, 6.37, 6.84], [8.438, 3.956, 7.172], [7.783, 10.201, 9.339], [2.795, 9.296, 5.518], [6.998, 3.47, 10.904], [5.598, 9.187, 6.098], [9.72, 10.289, 12.678], [0.24, 7.899, 5.651], [0.497, 9.966, 11.682], [7.948, 3.01, 21.894], [2.124, 3.259, 17.604], [2.382, 6.473, 19.841], [9.247, 2.292, 17.902], [7.947, 10.011, 21.895], [4.109, 1.256, 22.391], [2.513, 4.898, 15.161], [1.444, 6.505, 23.486], [7.992, 1.258, 23.851], [10.476, 6.507, 22.092], [10.475, 3.007, 22.094], [5.208, 1.04, 18.634], [2.739, 4.756, 23.862], [1.444, 3.005, 23.487], [6.301, 1.215, 16.952], [3.702, 1.21, 20.248], [9.18, 1.297, 20.327], [7.991, 4.758, 23.849], [6.699, 3.005, 23.481], [3.8, 2.333, 15.039], [9.361, 4.756, 22.379], [2.731, 3.154, 19.675], [7.766, 2.401, 16.472], [8.004, 10.177, 19.809], [0.298, 1.256, 23.907], [8.974, 6.948, 17.724], [1.504, 4.732, 19.772], [5.552, 1.255, 23.912], [0.946, 9.229, 16.885], [3.918, 8.22, 20.228], [1.445, 10.005, 23.487], [0.297, 4.757, 23.908], [2.698, 6.509, 21.905], [6.458, 6.77, 18.516], [8.184, 3.068, 19.675], [9.276, 4.795, 20.174], [4.954, 8.277, 18.393], [10.474, 10.005, 22.096], [1.846, 0.894, 16.282], [1.379, 8.172, 19.614], [5.222, 10.006, 22.099], [6.698, 6.504, 23.48], [2.739, 1.259, 23.863], [5.551, 8.254, 23.912], [0.06, 7.464, 16.626], [9.362, 1.256, 22.379], [3.883, 6.333, 18.384], [2.696, 3.01, 21.904], [7.949, 6.509, 21.894], [5.442, 4.771, 18.69], [1.205, 0.827, 19.07], [2.739, 8.258, 23.861], [4.111, 8.255, 22.389], [8.74, 8.25, 20.28], [8.118, 6.391, 19.736], [5.551, 4.755, 23.912], [7.991, 8.257, 23.849], [4.253, 6.749, 14.83], [2.402, 9.911, 19.802], [10.428, 0.625, 17.528], [0.297, 8.254, 23.909], [5.222, 3.005, 22.099], [4.741, 4.958, 16.639], [6.698, 10.004, 23.481], [9.362, 8.255, 22.379], [1.666, 6.339, 17.124], [6.11, 9.68, 19.289], [6.772, 1.562, 19.73], [5.223, 6.505, 22.098], [4.109, 4.755, 22.391], [2.696, 10.012, 21.905], [3.99, 4.711, 20.271], [7.594, 7.788, 16.541], [6.21, 8.769, 16.808], [0.779, 2.962, 15.038], [8.96, 8.68, 15.532], [6.983, 10.415, 14.138], [9.828, 5.184, 13.777], [3.701, 10.047, 18.188], [0.89, 4.592, 13.047], [8.569, 3.974, 14.649], [10.341, 6.386, 14.943], [5.819, 6.405, 13.945], [7.149, 3.763, 17.835], [6.214, 4.729, 13.532], [7.105, 6.742, 15.15], [6.796, 4.74, 20.116], [3.576, 8.038, 16.744], [3.613, 8.754, 12.122], [6.579, 2.436, 14.676], [2.246, 2.66, 15.899], [2.708, 9.588, 16.011], [3.425, 6.143, 16.38], [5.279, 0.904, 14.439], [5.673, 7.186, 12.337], [9.023, 9.937, 18.13], [4.486, 2.955, 18.54], [8.729, 10.194, 14.346]]}, "structure_after_r2SCAN": {"cell_angstrom": [10.5, 10.5, 29.0], "elements": "O O O O O O Si O Si Si Si O O O O O Si Si Si O O O O O O Si Si Si O O O Si O O O O Si O O O O Si O O O O Si Si O O Si Si O O Si O O O O O Si Si Si Si O O O Si O O O Si O O Hf O O Hf O Hf O O O Hf O Hf O O O O Hf O Hf Hf Hf Hf O O O O O O Hf O O O Hf O Hf O O O O Hf O O Hf Hf O O O Hf O O Hf O Hf O O O Hf Hf O O O Hf Hf O O O O Hf O O Ti O O O O Ti O O O O Ti O O O O O O O W Ti W Ti O O O Ti", "tags": "10111001101101000101001001100010000101111001000010001111001111100101010121112212222122111221211121121122211112112222121221122112211122122111222111111111111111111111111111", "positions_angstrom": [[7.708, 2.506, 9.759], [5.072, 6.774, 6.386], [4.046, 6.934, 10.24], [7.262, 5.103, 10.47], [1.065, 8.388, 12.002], [7.881, 7.636, 6.048], [1.552, 8.604, 6.391], [5.827, 8.887, 10.461], [3.069, 5.852, 9.542], [4.148, 9.952, 6.223], [7.461, 3.483, 13.615], [2.378, 6.555, 13.045], [2.979, 3.093, 6.293], [3.076, 2.357, 11.67], [3.766, 5.393, 8.115], [9.77, 1.144, 8.48], [4.413, 2.364, 6.524], [4.85, 7.885, 11.264], [8.202, 1.289, 8.884], [3.109, 4.453, 10.308], [1.189, 4.68, 7.874], [5.832, 3.13, 6.216], [1.992, 0.202, 12.189], [2.469, 7.542, 7.255], [9.342, 5.638, 5.327], [2.358, 8.138, 12.942], [3.423, 0.799, 11.719], [9.357, 4.074, 5.774], [6.7, 7.83, 8.24], [0.802, 9.751, 7.254], [1.532, 6.405, 9.521], [0.252, 5.694, 8.735], [4.373, 0.968, 5.676], [9.897, 6.681, 7.735], [2.63, 5.498, 5.792], [8.215, 7.634, 10.293], [3.447, 0.871, 8.677], [7.912, 3.118, 12.124], [0.547, 10.062, 10.005], [5.467, 3.308, 10.986], [8.964, 6.0, 12.315], [7.42, 2.819, 6.496], [1.883, 1.278, 8.494], [2.192, 8.713, 14.466], [0.444, 3.66, 5.686], [4.423, 2.023, 8.113], [1.805, 4.212, 6.418], [0.62, 0.262, 8.494], [4.514, 10.12, 15.174], [3.784, 10.035, 7.816], [9.432, 7.019, 6.195], [6.34, 7.835, 6.662], [9.472, 0.812, 15.448], [9.713, 5.327, 9.892], [7.169, 8.696, 9.566], [3.796, 4.487, 12.776], [8.34, 2.939, 5.088], [7.462, 1.465, 7.429], [4.745, 0.632, 12.667], [3.774, 0.412, 10.186], [3.944, 3.656, 11.403], [8.537, 6.093, 10.739], [2.416, 5.022, 13.415], [3.541, 6.37, 6.84], [8.438, 3.956, 7.172], [7.762, 10.223, 9.352], [2.795, 9.296, 5.518], [7.054, 3.539, 10.806], [5.598, 9.187, 6.098], [9.879, 10.246, 12.595], [0.24, 7.899, 5.651], [0.66, 9.918, 11.636], [8.334, 2.866, 21.619], [2.311, 3.144, 17.365], [2.719, 6.308, 19.6], [9.595, 2.248, 17.652], [8.333, 9.867, 21.62], [4.495, 1.112, 22.116], [2.673, 4.731, 15.038], [1.83, 6.361, 23.212], [8.377, 1.114, 23.577], [10.862, 6.363, 21.818], [10.861, 2.863, 21.82], [5.563, 0.906, 18.387], [3.124, 4.612, 23.588], [1.83, 2.861, 23.212], [6.6, 1.053, 16.664], [4.127, 1.034, 20.001], [9.56, 1.166, 20.033], [8.377, 4.613, 23.575], [7.084, 2.86, 23.206], [4.161, 2.181, 14.893], [9.747, 4.612, 22.104], [2.994, 2.936, 19.401], [8.079, 2.249, 16.221], [8.36, 10.038, 19.552], [0.684, 1.111, 23.632], [9.362, 6.813, 17.541], [1.853, 4.568, 19.569], [5.938, 1.11, 23.638], [1.322, 9.172, 16.947], [4.293, 8.109, 19.954], [1.83, 9.86, 23.212], [0.683, 4.612, 23.634], [3.084, 6.365, 21.63], [6.841, 6.648, 18.141], [8.53, 2.942, 19.407], [9.624, 4.662, 19.894], [5.308, 8.137, 18.141], [10.86, 9.861, 21.821], [2.198, 0.797, 16.156], [1.744, 8.043, 19.484], [5.608, 9.861, 21.825], [7.084, 6.36, 23.205], [3.125, 1.115, 23.589], [5.937, 8.11, 23.637], [0.35, 7.48, 16.442], [9.747, 1.112, 22.104], [4.234, 6.189, 18.156], [3.082, 2.866, 21.629], [8.335, 6.365, 21.619], [5.736, 4.582, 18.423], [1.674, 0.879, 18.947], [3.125, 8.114, 23.586], [4.496, 8.111, 22.115], [9.084, 8.114, 20.005], [8.475, 6.25, 19.462], [5.937, 4.611, 23.637], [8.376, 8.113, 23.574], [4.383, 6.633, 14.606], [2.769, 9.771, 19.563], [10.829, 0.624, 17.418], [0.683, 8.11, 23.634], [5.608, 2.861, 21.825], [4.98, 4.82, 16.377], [7.084, 9.86, 23.206], [9.748, 8.111, 22.104], [1.951, 6.275, 16.985], [6.476, 9.54, 18.998], [7.135, 1.426, 19.459], [5.609, 6.36, 21.823], [4.495, 4.611, 22.116], [3.082, 9.867, 21.63], [4.335, 4.538, 19.995], [7.837, 7.552, 16.387], [6.531, 8.646, 16.529], [1.18, 2.633, 14.656], [9.264, 8.528, 15.399], [7.216, 10.217, 14.007], [9.95, 5.167, 13.64], [4.038, 9.92, 17.912], [0.969, 4.473, 12.923], [8.759, 3.896, 14.524], [10.585, 6.254, 14.839], [5.994, 6.276, 13.837], [7.429, 3.586, 17.581], [6.301, 4.568, 13.483], [7.38, 6.553, 14.962], [7.126, 4.639, 19.821], [3.899, 7.898, 16.558], [3.738, 8.623, 12.199], [6.886, 2.249, 14.445], [2.58, 2.579, 15.654], [2.998, 9.516, 15.963], [3.659, 6.025, 16.205], [5.58, 0.723, 14.282], [5.866, 7.08, 12.243], [9.429, 9.881, 17.906], [4.748, 2.784, 18.233], [8.971, 10.037, 14.248]]}, "run_times": ["melt and quench of 2 cells with the learned potential PET-MAD, 64 runs (170 atoms): 3,708 to 6,446 s each on 4 vCPUs (AMD EPYC).", "r²SCAN relaxation, 128 runs (170 atoms): 111 to 1,023 s each on 16 vCPUs (AMD EPYC, Intel Xeon).", "HSE06 single point, 4 runs (170 atoms): 633 to 946 s each on 16 vCPUs (AMD EPYC, Intel Xeon)."]}